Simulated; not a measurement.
{"title": "HF adding across the Hf–N back bond (to *NH) of (*N)₂(*NH)HfF, with H₂O as the proton's relay, on β-Si₃N₄(0001) with 6.0 NH₂ and 6.0 NH per nm²", "sort": "addition across a back bond", "process": "chemical etching, by neutral molecules or atoms in a vacuum, with no ions, light or solvent", "equation": "(*N)₂(*NH)HfF + HF(g) + H₂O(g) → (*N)₂HfF₂···*NH₂ + H₂O(g)", "notation": "A star marks an atom that is bound to the rest of the solid, a dot a dangling bond, and (g) one molecule or atom in the gas.", "surface": "β-Si₃N₄(0001) with 6.0 NH₂ and 6.0 NH per nm². Hf took the place of the reacting Si atom. On the reacting Hf atom, F took the place of NH₂. The reacting atom also has a dative bond to *NH, which the step's equation leaves out.", "molecules": ["HF, hydrogen fluoride", "H₂O, water"], "series": [{"series": "A molecule breaks one of a surface atom's bonds (the etchant: HF; the surface: β-Si₃N₄(0001) with 6.0 NH₂ and 6.0 NH per nm²; the site: 1; the bond: to *NH (a back bond); the atom's end groups: F; the atom's bonds to the solid: 3; the reacting element: Hf)", "what_changes": "the proton's relay", "here": "H₂O"}, {"series": "A molecule breaks one of a surface atom's bonds (the etchant: HF; the proton's relay: H₂O; the surface: β-Si₃N₄(0001) with 6.0 NH₂ and 6.0 NH per nm²; the site: 1; the bond: to *NH (a back bond); the atom's end groups: F; the atom's bonds to the solid: 3)", "what_changes": "the reacting element", "here": "Hf"}, {"series": "A molecule breaks one of a surface atom's bonds (the etchant: HF; the proton's relay: H₂O; the surface: β-Si₃N₄(0001) with 6.0 NH₂ and 6.0 NH per nm²; the site: 1; the atom's end groups at first: F; the reacting element: Hf; the kind of bond: one to the solid; the earlier steps' gas: HF)", "what_changes": "the number of earlier steps on that atom", "here": "0, (*N)₂(*NH)HfF, bond to *NH (a back bond)"}], "method": {"slab": "The slab was cut from the bulk crystal, with five atomic planes. Its lowest layers are held at the bulk's places, and their cut bonds are capped with H. Its top was annealed with the learned potential PET-MAD-S 1.6, and r²SCAN+rVV10 then chose among several forms. For this record DFT relaxed all but the 60 held atoms of the slab's 157 (HfSi₄₄N₆₈H₄₃F), in a periodic cell of 13.16 by 13.16 Å at 120° (1.50 nm²) that is 25 Å high. The cell's sides and the held atoms' places were set beforehand, with our DFT code, another plane-wave PAW code.", "dft": "Plane-wave PAW DFT in VASP 6.6.1, with a cutoff of 500 eV, the Γ point alone, Gaussian smearing of 0.01 eV and a dipole correction. Each gas is one molecule in a box, at the same cutoff. The PAW datasets are VASP's F_GW_new, H_GW, Hf_sv_GW, N_GW_new, O_GW_new and Si, whose projectors are applied in real space on slabs. Structures were converged on r²SCAN+rVV10's own forces, to 0.03 eV/Å unless a doubt says otherwise, by our optimiser, in which a learned potential only chooses the next point. Each energy is then a single point from a fresh start, with its total moment held at a whole number. Where a closed shell on a slab had orbitals that polarise easily, or a narrow gap, a start with opposed moments was tried too, and a triplet if that won, if the gap was narrow or, in r²SCAN+rVV10, if one atom had filled and empty levels close together. A molecule with a small gap was tried at other total moments. Other methods began from r²SCAN+rVV10's moments, and on a slab kept an open shell's total. The lowest state is given, and that search can miss a lower one. The values in HSE06-D3(BJ), rev-vdW-DF2 and RPBE are such single points on r²SCAN+rVV10's structures, and not those methods' own minima or saddles. RPBE has no dispersion term, so can put a state that dispersion binds, as it does a large adsorbed molecule, far too high. Short launches in RPBE start each run, seed its spins, and print the charges of r²SCAN+rVV10's orbitals, which they then hold still. Their energies and forces, of which VASP can warn, aren't used. HSE06's exact exchange is on VASP's coarser grid (PRECFOCK = Fast), which by an estimate puts about 1% of such cases off by 0.02 to 0.05 eV, or over 10% of a small value.", "search": "Paths were searched with the potential PET-MAD (PET-MAD-S 1.6, learned from r²SCAN without spin), with D3(BJ) added. From 1 choice of reacting atoms it relaxed 179 poses with the bonds half made, tried to climb from 26 of them to saddles, and drove the bonds from 16 other starts, and found 23 paths, repeats included. 4 of the lowest paths were then tried in DFT. Each saddle has a negative curvature in DFT, and was followed down on both sides. A lower path, or another reaction altogether, may exist. Any barrier between the gas and the path's start wasn't searched for in DFT. Beside those counts, a second search from 40 new starts, with another learned potential, offered DFT one further path. The lowest product was also sought by a second search, from new starts. Adsorbed forms were then sought again, by 347 relaxations on PET-MAD, this time also keeping those in which a proton passes to a base. Some began on the nearby NH₂ groups, which was only tried for hydrogen halides. DFT relaxed 3 of the new forms, which gave the adsorbed complex. ", "zero_point_terms": "They are harmonic, from the vibrations of 17 atoms at and around the reacting bonds, with all the others held. DFT's are from central differences of 0.03 Å, which soften the turning of an X–H, so that a free H₂'s or HF's reads up to about 200i cm⁻¹. "}, "known_errors": ["Where 17 saddles from the same search were set against experiments, mostly for small molecules on silicon and metals, r²SCAN+rVV10's energy from the gas was off by 0.38 eV on average (70% of their mean size), and too low in 16. Against seven measured activation energies of eliminations from silanes, halodisilanes and germanes in the gas, r²SCAN+rVV10 with zero-point terms was off by 0.18 eV on average (8%), and missed our mark on the changes between like reactions (0.28 eV off, or about 100% of their mean size). On those molecules ωB97M-V (7%) and CCSD(T) (5%) met our marks. The highest step of one atom's removal didn't predict the measured activation energies of eight whole etches of Si and SiO₂, and missed our mark. Three of those, all by halogens or their atoms, had a stage for which no path to a stable product was found, and the other five were off by 0.8 eV on average (about 80%). These checks, and any counts of repeated searches, are from calculations in our DFT code, another code. The quickest 26 of 28 steps that were searched afresh in both codes had the same sort of outcome, though in one a search found only a part of the path. Their r²SCAN+rVV10 barriers and other energies differed by a mean 0.018 eV (under 2%), and by at most 0.05 eV but for two reaction energies (0.13 and 0.28 eV), whose searches probably found different products. The other 2 weren't compared.", "In a random 44 steps with a whole barrier, a harder search from another seed moved that by a mean 0.04 eV (3%), and lowered no highest saddle by over 0.05 eV, but in two it found only a barrier 0.3 or 0.5 eV (5 or 48%) higher. Of eight with a partial or stray path, it lowered one by 1.05 eV (75% of those barriers' mean). Of 11 with no barrier, it gave a saddle in one. ", "Energies are electronic ones, extrapolated to no smearing, with no zero-point, thermal or entropy terms and no spin–orbit coupling. They hold for this slab and coverage, and the slab's size wasn't varied for this case.", "A lower adsorbed form may still lie nearby. "], "doubts": ["The crystal's own narrow channels run straight through the slab, to its held back."], "reacting_bonds": {"mechanism_searched": "The reacting Hf atom gains F, and its N gains H. The proton goes by way of H₂O, which takes it and gives up one of its own. The learned potential found no product in which those two stay apart, so they may keep a dative bond (···).", "site_and_mechanism": "by a relay", "bonds_to_form": ["Hf85–F158", "O160–H159", "N99–H161"], "bonds_to_break": ["F158–H159", "O160–H161"], "bonds_free_to_break_or_stay": ["Hf85–N99"]}, "outcome": "Two saddles were found on the path. The step's largest rise is from the path's end to the products apart. On the way other bonds change, and later change back (in intermediate 1, N140–H161 formed). A proton is held on the way by the surface's own N, so the surface helps this path as a base or a relay would. The relay gives its proton to a neighbouring NH₂, which delivers it with almost no barrier, and without the relay. Saddle 2 only turns that group, which the step doesn't need. ", "values": [{"quantity": "barrier", "definition": "The energy of saddle 1 less that of the adsorbed complex. It's the path's largest rise from a minimum to a later saddle. The path itself starts 0.25 eV above the latter, and no barrier between those two was calculated.", "eV": {"r²SCAN+rVV10": 0.36, "HSE06-D3(BJ)": 0.39, "rev-vdW-DF2": 0.38, "RPBE": 0.46}, "agreement": "The slab's 3 methods with dispersion span 0.03 eV, or 8% of r²SCAN+rVV10's value.", "zero_point_term_to_add_eV": {"r²SCAN+rVV10": -0.03}}, {"quantity": "saddle's energy from the gas", "definition": "The energy of saddle 1 less that of the reactants apart. It's negative where the saddle lies below the gas's level.", "eV": {"r²SCAN+rVV10": -1.29, "HSE06-D3(BJ)": -1.0, "rev-vdW-DF2": -1.03, "RPBE": -0.05}, "agreement": "The slab's 3 methods with dispersion agree on the sign, and span 0.29 eV, or 22% of r²SCAN+rVV10's value. RPBE, without dispersion, has the same sign as r²SCAN+rVV10.", "zero_point_term_to_add_eV": {"r²SCAN+rVV10": 0.18}}, {"quantity": "reverse barrier", "definition": "The energy of saddle 1 less that of the path's end. It's the largest such rise on the way back from the path's end.", "eV": {"r²SCAN+rVV10": 0.86, "HSE06-D3(BJ)": 0.9, "rev-vdW-DF2": 0.83, "RPBE": 1.02}, "agreement": "The slab's 3 methods with dispersion span 0.07 eV, or 8% of r²SCAN+rVV10's value.", "zero_point_term_to_add_eV": {"r²SCAN+rVV10": -0.07}}, {"quantity": "largest rise"}, {"quantity": "adsorption energy", "definition": "The energy of the adsorbed complex less that of the reactants apart. It's negative where the gas binds, before it reacts. Only places near the reacting sites were searched.", "eV": {"r²SCAN+rVV10": -1.64, "HSE06-D3(BJ)": -1.39, "rev-vdW-DF2": -1.41, "RPBE": -0.51}, "agreement": "The slab's 3 methods with dispersion agree on the sign, and span 0.25 eV, or 15% of r²SCAN+rVV10's value. RPBE, without dispersion, has the same sign as r²SCAN+rVV10.", "zero_point_term_to_add_eV": {"r²SCAN+rVV10": 0.21}}, {"quantity": "reaction energy", "definition": "The energy of the products apart less that of the reactants apart. It's negative where the step releases energy. The surface after was relaxed from this path's end, and may not be in its lowest form.", "eV": {"r²SCAN+rVV10": -1.74, "HSE06-D3(BJ)": -1.52, "rev-vdW-DF2": -1.53, "RPBE": -1.02}, "agreement": "The slab's 3 methods with dispersion agree on the sign, and span 0.22 eV, or 13% of r²SCAN+rVV10's value. RPBE, without dispersion, has the same sign as r²SCAN+rVV10.", "zero_point_term_to_add_eV": {"r²SCAN+rVV10": 0.16}}, {"quantity": "reaction energy before anything leaves", "definition": "The energy of the path's end less that of the reactants apart.", "eV": {"r²SCAN+rVV10": -2.15, "HSE06-D3(BJ)": -1.9, "rev-vdW-DF2": -1.86, "RPBE": -1.06}, "agreement": "The slab's 3 methods with dispersion agree on the sign, and span 0.29 eV, or 13% of r²SCAN+rVV10's value. RPBE, without dispersion, has the same sign as r²SCAN+rVV10.", "zero_point_term_to_add_eV": {"r²SCAN+rVV10": 0.25}}, {"quantity": "desorption energy of what leaves"}], "rate_constants": {"about": "log₁₀ of rates in s⁻¹ over one saddle at one site, by harmonic transition-state theory. Each takes its method's energies, and r²SCAN+rVV10's quantum vibrations of the atoms that the zero-point terms cover, with those under 50 cm⁻¹ raised to that. The spread is that of the methods with dispersion. It isn't the whole error, since tunnelling, other paths, anharmonic motion and the other atoms' entropy are left out. None is given where a barrier is too low for the theory, or from a molecule that the method binds by under 3kT. They haven't been checked against measurements, and aren't rates of growth or etching.", "tables": [{"of": "From the adsorbed complex over saddle 1. The molecule can desorb instead, so this doesn't rank gases by how readily they react.", "rates": [{"log10_per_second": {"r²SCAN+rVV10": 6.4, "HSE06-D3(BJ)": 5.8, "rev-vdW-DF2": 6.0, "RPBE": 4.6}, "spread_in_decades": 0.6}, {"celsius": 250, "log10_per_second": {"r²SCAN+rVV10": 8.7, "HSE06-D3(BJ)": 8.4, "rev-vdW-DF2": 8.5, "RPBE": 7.7}, "spread_in_decades": 0.3}, {"celsius": 600, "log10_per_second": {"r²SCAN+rVV10": 9.9, "HSE06-D3(BJ)": 9.7, "rev-vdW-DF2": 9.8, "RPBE": 9.3}, "spread_in_decades": 0.2}]}, {"of": "Backwards from the path's end over saddle 1. The molecule can desorb instead, so this doesn't rank gases by how readily they react.", "rates": [{"log10_per_second": {"HSE06-D3(BJ)": -1.8, "rev-vdW-DF2": -0.7, "RPBE": null}, "spread_in_decades": 1.1}, {"celsius": 250, "log10_per_second": {"r²SCAN+rVV10": 4.5, "HSE06-D3(BJ)": 4.1, "rev-vdW-DF2": 4.8, "RPBE": null}, "spread_in_decades": 0.7}, {"celsius": 600, "log10_per_second": {"r²SCAN+rVV10": 7.5, "HSE06-D3(BJ)": 7.2, "rev-vdW-DF2": 7.6, "RPBE": null}, "spread_in_decades": 0.4}]}]}, "notes": ["Where two minima follow each other on the path, the saddle between them wasn't located. They can differ in conformation or in bonding.", "No saddle was located between intermediate 2 and the path's end. But a chain of 8 DFT points joins them, in steps of at most 0.45 Å for an atom and 0.15 Å for a bond, and in r²SCAN+rVV10 its top lies at -1.84 eV, against -1.29 eV for saddle 1.", "A separate search over sites and conformers found no product of this equation alone that lies more than 0.05 eV below this path's."], "states": {"about": "All of these are r²SCAN+rVV10's, unless a key names another method. An atom's number is its place in the cell, and a bonded neighbour is any atom within about 1.3 times the sum of the covalent radii, which at a saddle can be a mere contact. Energies count from the surface before the step, with any arriving gas far away. An imaginary wavenumber is from DFT's curvature along a direction that the optimiser's model gave, so its size is roughly a lower limit. Stiff vibrations are the harmonic ones above 1300 cm⁻¹, of the atoms around the reacting bonds alone. A slab's gap and edges are those of the whole thin slab at its k-points, surface states and underside included, so they aren't the material's own. Where a molecule has no bound empty level, its LUMO is a state of its box. The dipole is the whole cell's, and is positive where its positive end is on top. Bader's charges are from VASP's smooth valence density, in basins that critic2 found, and in tests lay up to 0.23 e from those of our DFT code (about 6% of Si's, and 10% of H's). ", "in_order": [{"state": "the surface before the step", "is": "a minimum", "lengths_Å": {"Hf85–N99": 2.04}, "stiff_vibrations_per_cm": [1521, 3357, 3414, 3509, 3610], "bonded_neighbours_Å": {"Hf85": "F157 1.96, N79 2.03, N99 2.04, N94 2.04, N100 2.61", "N99": "H132 1.02, Si72 1.72, Hf85 2.04"}, "bader_charges_e": {"Hf85": 2.47, "N99": -1.78}, "gap_eV": {"r²SCAN+rVV10": 3.85, "HSE06-D3(BJ)": 4.33}, "band_edges_from_the_vacuum_eV": {"r²SCAN+rVV10": {"highest_filled": -4.55, "lowest_empty": -0.7}, "HSE06-D3(BJ)": {"highest_filled": -5.16, "lowest_empty": -0.83}}, "dipole_e_Å": 0.5, "angles_deg": {"Hf85–N99–Si72": 133}}, {"state": "the first arriving gas", "is": "a molecule of HF", "lengths_Å": {"F158–H159": 0.92}, "stiff_vibrations_per_cm": [4055], "bonded_neighbours_Å": {"F158": "H159 0.92", "H159": "F158 0.92"}, "bader_charges_e": {"F158": -0.77, "H159": 0.77}, "homo_lumo_gap_eV": {"r²SCAN+rVV10": 9.72, "HSE06-D3(BJ)": 10.73}}, {"state": "the second arriving gas", "is": "a molecule of H₂O", "lengths_Å": {"O160–H161": 0.96}, "stiff_vibrations_per_cm": [1629, 3778, 3882], "bonded_neighbours_Å": {"O160": "H161 0.96, H162 0.96", "H161": "O160 0.96"}, "bader_charges_e": {"O160": -1.25, "H161": 0.62}, "homo_lumo_gap_eV": {"r²SCAN+rVV10": 7.19, "HSE06-D3(BJ)": 7.95}}, {"state": "the adsorbed complex", "is": "a minimum off the path, the lowest that was found with the gas whole, which may lie at another site", "energy_eV": -1.64, "lengths_Å": {"O160–H159": 2.52, "F158–H159": 0.98, "O160–H161": 1.01, "O160–Hf85": 2.24, "H159–F157": 1.42}, "bonded_neighbours_Å": {"Hf85": "N79 2.03, N99 2.05, N94 2.07, N103 2.81, F157 2.10, O160 2.24", "F157": "Hf85 2.10", "F158": "H159 0.98", "H159": "F158 0.98", "O160": "H162 0.97, H161 1.01, Hf85 2.24", "H161": "O160 1.01"}, "bader_charges_e": {"Hf85": 2.51, "F157": -0.79, "F158": -0.82, "H159": 0.77, "O160": -1.38, "H161": 0.67, "sum over the atoms from the gas": -0.06}, "gap_eV": {"r²SCAN+rVV10": 3.82, "HSE06-D3(BJ)": 4.36}, "dipole_e_Å": 0.42, "other_bonds_since_the_reactants": "Hf85–O160 formed"}, {"state": "the path's start", "is": "a minimum", "energy_eV": -1.39, "lengths_Å": {"Hf85–F158": 3.15, "O160–H159": 1.61, "N99–H161": 2.59, "F158–H159": 0.96, "O160–H161": 1.02, "Hf85–N99": 2.06}, "other_bonds_since_the_reactants": "Hf85–O160 formed"}, {"state": "saddle 1", "is": "a saddle", "energy_eV": -1.29, "lengths_Å": {"Hf85–F158": 2.4, "O160–H159": 1.35, "N99–H161": 2.92, "F158–H159": 1.03, "O160–H161": 1.01, "Hf85–N99": 2.06}, "angles_deg": {"H159–F158–Hf85": 86, "N99–Hf85–F158": 80, "F158–H159–O160": 158, "H161–O160–H159": 109, "O160–H161–N99": 96, "Hf85–N99–H161": 82}, "bonded_neighbours_Å": {"Hf85": "F157 2.00, F158 2.40, N94 2.03, N79 2.05, N99 2.06", "N99": "H132 1.03, Si72 1.70, Hf85 2.06", "F158": "H159 1.03, Hf85 2.40", "H159": "F158 1.03", "O160": "H162 0.99, H161 1.01", "H161": "O160 1.01"}, "bader_charges_e": {"Hf85": 2.51, "N99": -1.81, "F158": -0.81, "H159": 0.75, "O160": -1.39, "H161": 0.67}, "gap_eV": {"r²SCAN+rVV10": 3.8, "HSE06-D3(BJ)": 4.35}, "dipole_e_Å": 0.42}, {"state": "intermediate 1", "is": "a minimum", "energy_eV": -1.84, "lengths_Å": {"Hf85–F158": 2.03, "O160–H159": 0.98, "N99–H161": 3.14, "F158–H159": 1.72, "O160–H161": 1.76, "Hf85–N99": 2.13}, "bonded_neighbours_Å": {"Hf85": "F157 2.01, F158 2.03, N94 2.03, N79 2.12, N99 2.13", "N99": "H132 1.03, Si72 1.70, Hf85 2.13", "F158": "Hf85 2.03", "H159": "O160 0.98", "O160": "H162 0.98, H159 0.98", "H161": "N140 1.05"}, "bader_charges_e": {"Hf85": 2.56, "N99": -1.79, "F158": -0.78, "H159": 0.69, "O160": -1.36, "H161": 0.55}, "gap_eV": {"r²SCAN+rVV10": 3.88, "HSE06-D3(BJ)": 4.46}, "dipole_e_Å": 0.17, "other_bonds_since_the_reactants": "N140–H161 formed"}, {"state": "saddle 2", "is": "a saddle", "energy_eV": -1.57, "lengths_Å": {"Hf85–F158": 2.06, "O160–H159": 0.98, "N99–H161": 2.19, "F158–H159": 1.73, "O160–H161": 2.13, "Hf85–N99": 2.08}, "angles_deg": {"H159–F158–Hf85": 107, "N99–Hf85–F158": 79, "F158–H159–O160": 153, "H161–O160–H159": 81, "O160–H161–N99": 124, "Hf85–N99–H161": 98}, "imaginary_wavenumber_per_cm": 272, "bonded_neighbours_Å": {"Hf85": "N94 2.02, N99 2.08, N79 2.12, F157 2.02, F158 2.06", "N99": "H132 1.02, Si72 1.69, Hf85 2.08", "F158": "Hf85 2.06", "H159": "O160 0.98", "O160": "H162 0.97, H159 0.98", "H161": "N140 1.03"}, "bader_charges_e": {"Hf85": 2.54, "N99": -1.79, "F158": -0.79, "H159": 0.68, "O160": -1.35, "H161": 0.57}, "gap_eV": {"r²SCAN+rVV10": 3.77, "HSE06-D3(BJ)": 4.36}, "dipole_e_Å": 0.24, "other_bonds_since_the_reactants": "N140–H161 formed"}, {"state": "intermediate 2", "is": "a minimum", "energy_eV": -1.85, "lengths_Å": {"Hf85–F158": 2.03, "O160–H159": 0.98, "N99–H161": 1.52, "F158–H159": 1.72, "O160–H161": 3.03, "Hf85–N99": 2.12}, "bonded_neighbours_Å": {"Hf85": "F157 2.02, F158 2.03, N94 2.02, N79 2.11, N99 2.12", "N99": "H132 1.03, Si72 1.70, Hf85 2.12", "F158": "Hf85 2.03", "H159": "O160 0.98", "O160": "H162 0.98, H159 0.98", "H161": "N140 1.12"}, "bader_charges_e": {"Hf85": 2.56, "N99": -1.79, "F158": -0.78, "H159": 0.68, "O160": -1.34, "H161": 0.54}, "gap_eV": {"r²SCAN+rVV10": 3.92, "HSE06-D3(BJ)": 4.51}, "dipole_e_Å": 0.13, "other_bonds_since_the_reactants": "N140–H161 formed"}, {"state": "the path's end", "is": "a minimum", "energy_eV": -2.15, "lengths_Å": {"Hf85–F158": 2.02, "O160–H159": 0.98, "N99–H161": 1.04, "F158–H159": 1.74, "O160–H161": 3.31, "Hf85–N99": 2.28}, "bonded_neighbours_Å": {"Hf85": "F157 1.99, F158 2.02, N94 2.03, N79 2.11, N99 2.28, N100 2.57", "N99": "H132 1.03, H161 1.04, Si72 1.75, Hf85 2.28", "F158": "Hf85 2.02", "H159": "O160 0.98", "O160": "H162 0.97, H159 0.98", "H161": "N99 1.04"}, "bader_charges_e": {"Hf85": 2.56, "N99": -1.73, "F158": -0.77, "H159": 0.68, "O160": -1.34, "H161": 0.51}, "gap_eV": {"r²SCAN+rVV10": 4.03, "HSE06-D3(BJ)": 4.64}, "dipole_e_Å": 0.0}, {"state": "the surface after the step", "is": "a minimum", "lengths_Å": {"Hf85–F158": 2.0, "N99–H161": 1.03, "Hf85–N99": 2.26}, "stiff_vibrations_per_cm": [1567, 1636, 3194, 3224, 3417, 3447, 3595], "bonded_neighbours_Å": {"Hf85": "F157 1.98, F158 2.00, N79 2.08, N94 2.10, N99 2.26, N103 2.75", "N99": "H161 1.03, H132 1.03, Si72 1.76, Hf85 2.26", "F158": "Hf85 2.00", "H161": "N99 1.03"}, "bader_charges_e": {"Hf85": 2.58, "N99": -1.71, "F158": -0.76, "H161": 0.49}, "gap_eV": {"r²SCAN+rVV10": 4.0, "HSE06-D3(BJ)": 4.48}, "band_edges_from_the_vacuum_eV": {"r²SCAN+rVV10": {"highest_filled": -4.73, "lowest_empty": -0.73}, "HSE06-D3(BJ)": {"highest_filled": -5.34, "lowest_empty": -0.86}}, "dipole_e_Å": 0.35}, {"state": "the leaving gas", "is": "a molecule of H₂O", "lengths_Å": {"O160–H159": 0.96}, "stiff_vibrations_per_cm": [1630, 3779, 3882], "bonded_neighbours_Å": {"H159": "O160 0.96", "O160": "H162 0.96, H159 0.96"}, "bader_charges_e": {"H159": 0.61, "O160": -1.22}, "homo_lumo_gap_eV": {"r²SCAN+rVV10": 7.2, "HSE06-D3(BJ)": 7.95}}]}, "structures": {"about": "Positions in Å of the reacting groups and the atoms that hold them, with the vacuum along +z. The minima and saddles are r²SCAN+rVV10's. The slab is periodic in its plane, so two bonded atoms may be printed a cell apart.", "the path's start": "Si72 -1.16 2.44 11.58; N79 1.97 1.30 11.47; Hf85 1.63 1.80 13.42; N94 2.21 3.80 13.29; N99 -0.28 2.45 13.02; N100 4.55 2.44 12.92; H132 -0.52 3.28 13.58; N140 -2.16 1.01 14.48; F157 2.94 1.29 14.85; F158 0.69 2.63 16.31; H159 0.66 1.71 16.03; O160 0.41 0.53 14.96; H161 -0.60 0.59 14.80; H162 0.61 -0.43 15.00", "saddle 1": "Si72 -1.15 2.42 11.59; N79 1.98 1.33 11.49; Hf85 1.71 1.90 13.44; N94 2.24 3.86 13.28; N99 -0.25 2.40 13.03; N100 4.52 2.44 12.92; H132 -0.50 3.21 13.61; N140 -2.22 1.01 14.49; F157 2.95 1.06 14.76; F158 0.94 2.49 15.64; H159 0.69 1.49 15.73; O160 0.21 0.28 15.36; H161 -0.75 0.37 15.08; H162 0.50 -0.65 15.20", "saddle 2": "Si72 -1.15 2.42 11.56; N79 1.98 1.35 11.51; Hf85 1.70 1.97 13.52; N94 2.25 3.89 13.25; N99 -0.28 2.33 13.01; N100 4.55 2.47 12.93; H132 -0.61 3.03 13.67; N140 -2.25 1.08 14.46; F157 3.03 0.93 14.65; F158 0.89 2.34 15.38; H159 0.40 0.82 16.03; O160 -0.16 0.01 16.04; H161 -1.23 1.14 14.58; H162 0.38 -0.69 15.64", "the path's end": "Si72 -1.17 2.41 11.54; N79 1.99 1.32 11.50; Hf85 1.96 1.92 13.52; N94 2.27 3.91 13.28; N99 -0.22 2.38 13.02; N100 4.40 2.42 12.92; H132 -0.32 3.29 13.50; N140 -2.13 0.93 14.49; F157 3.18 0.86 14.69; F158 0.98 2.12 15.27; H159 0.44 0.69 16.09; O160 -0.05 -0.14 16.27; H161 -0.77 1.79 13.68; H162 0.41 -0.81 15.74"}, "run_times": ["search for the lowest product with the learned potential PET-MAD and D3(BJ), 4 runs (159 to 162 atoms): 447 to 705 s each on 16 vCPUs (AMD EPYC, Intel Xeon).", "search for the step's paths with the learned potential PET-MAD and D3(BJ) (162 atoms): 10,450 s on 16 vCPUs (AMD EPYC).", "starts for a second search with the learned potential PET-MAD and D3(BJ) (162 atoms): 608 s on 8 vCPUs (AMD EPYC).", "searches for saddles and their ends with a learned potential, and not DFT (162 atoms): 118 s on one shared H100.", "single points on a second search's paths with the learned potential PET-MAD and D3(BJ) (162 atoms): 241 s on 4 vCPUs (AMD EPYC).", "first guesses at the step's saddles with the learned potential PET-MAD and D3(BJ) (159 atoms): 670 s on 16 vCPUs (AMD EPYC).", "relaxations with a learned potential, and not DFT (159 atoms): 35 s on one shared H100.", "checks of the proposed structures with the learned potential PET-MAD and D3(BJ) (159 atoms): 42 s on 8 vCPUs (AMD EPYC).", "search for adsorbed complexes with the learned potential PET-MAD and D3(BJ), 6 runs (162 atoms): 709 to 1,033 s each on 16 vCPUs (AMD EPYC, Intel Xeon).", "single points of a molecule or a capped cluster in HSE06-D3(BJ), ωB97M-V, r²SCAN+rVV10, in a triple-zeta basis, in PySCF, 2 runs (2 to 3 atoms): 10 to 12 s each on 8 vCPUs (AMD EPYC)."]}